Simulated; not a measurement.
{"property": "core-level binding energies and their shifts (XPS)", "surface": "bare cubic TaN(100), distorted", "species": "InCl3 (indium trichloride), after a reaction on the surface. It is split into Cl2In (bonded to the surface's Ta) and Cl (bonded to the surface's Ta). Within the adsorbate 1 In–Cl bond opened.", "structure_from": "r²SCAN+rVV10 in our DFT code relaxed it, after a search with a learned potential. That search was for the whole adsorbate and met this product on the way, so other products may lie lower, and the barrier to it wasn't calculated. In that functional it lies at -5.39 eV from the clean slab and the free adsorbate.", "series": ["Core levels of the products of the adsorption of the compounds MCl3 on bare cubic TaN(100), distorted, changing the central atom M"], "slab": "The slab was cut from the bulk crystal, with 3 atomic layers. The lowest is held at the bulk's places. The best arrangements from annealing with the learned potential PET-MAD-S were at most 0.01 eV lower in DFT. Here its cell has 48 Ta, 48 N, In and 3 Cl in all, on 1.54 nm², which makes 0.65 of the added species per nm². Real cubic TaN has vacancies. This perfect, thin slab distorts, which lifts one top N in four and lowers the energy by about 0.17 eV for each top Ta. That pattern is this cell's, not a measured one, and an adsorbate can change it. The clean face is metastable, as a rearranged form of a slab of 64 atoms lies about 0.9 eV lower in r²SCAN+rVV10.", "definition": "A binding energy is the energy that takes one electron out of that atom's core shell, with the other electrons relaxed and the nuclei held, as in the main line of an X-ray photoelectron spectrum (XPS). It counts from the Fermi level. For a shift from a gas, the clean face's work function is added. A shift is this line less the other, so that a positive one is a higher binding energy. Its initial-state part is the change in the depth of the shell's Kohn–Sham level without a hole, and its final-state part is the rest, which is negative where the hole is better screened. Satellites, multiplets and vibrations are left out.", "method": "Plane-wave PAW DFT in VASP 6.6.1, in r²SCAN, RPBE and PBEsol, all on that one structure, with a cutoff of 450 eV, real-space projectors, Gaussian smearing of 0.15 eV, a Γ-centred 3×3 mesh, and the Coulomb kernel cut off across the vacuum. The PAW files are Ta_pv, N_GW, In_d and Cl_GW. Each energy is the difference of two self-consistent total energies, with and without the hole (ΔSCF). The hole is spherical and has no spin, and the rest of the core is frozen. The runs have no spin. The electron goes to the Fermi level. Our own classical correction, for a charge and its mirror image with the calculated dipole, takes out the repulsion of the hole's periodic images. Charges are Bader's, from critic2, and count the hole's own. They're only a rough guide to a shift, since a hole makes its atom's basin swell, and the border between two atoms of one element moves easily. So a species' gain of Bader electrons overstates what the hole draws from the slab, most of all where its atom is bonded to the surface. A bond here is a distance within about 0.4 Å of the sum of two covalent radii.", "scale": "The calculation gives only differences, so each functional is made to match one measured line of each element, which no shift depends on: In 3d5/2 at 443.9 eV from the Fermi level in indium (as given by the X-Ray Data Booklet); Cl 2p3/2 at 207.39 eV in HCl gas (as given by Beach, 1985); Ta 4f7/2 at 21.6 eV from the Fermi level in tantalum (as given by the X-Ray Data Booklet); N 1s at 405.52 eV in NH3 gas (as given by Jana and Herbert, 2023).", "known_errors": "Our lab check was on faces of metals, clean and with atoms or small molecules. r²SCAN missed 19 measured shifts of the substrate's own top atoms by 0.07 eV on average, or 20% of their mean size (RPBE by 0.06 eV and PBEsol by 0.06 eV), and by 0.1 at most, and had the right sign in 15 of the 15 of 0.2 eV or more. It missed 34 binding energies by 0.20 eV on average, or 0.05% (RPBE by 0.26 eV and PBEsol by 0.27 eV), and by 0.7 at most. In a change of those from one species or surface to another it missed by 0.29 eV, or 23% of the changes' mean size. That met our own marks. It had no case like this one, with such a species on this sort of substrate, so these values' errors may be larger. The scale of In and Ta is set in a metallic crystal, and carries over to other materials less well. On such scales r²SCAN's binding energies of gases were off from measurements by -0.1 to +0.1 eV for Sn, -1.2 to -0.3 eV for Ti, -1.1 to -0.3 eV for Cr, +0.3 to +0.4 eV for Fe and +0.2 to +0.9 eV for Co (at most 0.3%), and no other element was tested. A distance between such a line and another element's has that error too, and shifts between like compounds should be surer. On the molecules by which we chose the PAW files, r²SCAN's shifts differed on average from those of all-electron PySCF, whose whole core relaxes, by 0.04 eV for In (2%; 3 molecules; 0.08 eV in the final-state part alone), 0.09 eV for Cl (3%; 7 molecules; 0.03 eV in the final-state part alone), 0.19 eV for Ta (6%; 3 molecules; 0.07 eV in the final-state part alone) and 0.04 eV for N (1%; 8 molecules; 0.02 eV in the final-state part alone). In tests on Al, Cu or Ru, a line moved by 0.02 eV on average and 0.07 at most with the holes twice as far apart, at the same coverage (6 holes, in PBEsol); by 0.01 eV on average and 0.02 at most with a finer k-mesh (6 holes, in PBEsol); by 0.04 eV on average and 0.14 at most with a cutoff of 600 eV and exact projectors (6 holes, in r²SCAN). At the top of a tall species the holes' distance moved one by 0.11 eV. No thicker slab of a metal was tested. No shift of a surface species from a free molecule was checked against measurements, and such a one also has the error of the face's vacuum level. The lines are for this coverage, and include the field of the species in the other cells. In three PBEsol tests outside metals, a quarter of the coverage moved a line by 0.14 to 0.37 eV, or 14 to 27% of the species' change to the vacuum level. A line also depends on its structure: bonds 0.02 Å shorter moved one molecule's Hf 4f by 0.22 eV.", "substrate": {"about": "Its own lines are of a hole in a supercell of 128 atoms of the bulk crystal, at the slab's calculated lattice. The scales' crystals have lattices of their own, so even a pure metal's line can differ a little from the one that sets its scale.", "doubt": "Ta's levels in the clean slab's middle lie 0.8 eV higher than the bulk's, from the Fermi level in r²SCAN. So the slab is probably too thin, or too distorted, and its lines and shifts may be off by as much.", "binding_energy_eV": {"Ta 4f7/2": {"r²SCAN": 24.02, "RPBE": 23.92, "PBEsol": 23.89}, "N 1s": {"r²SCAN": 398.42, "RPBE": 398.45, "PBEsol": 398.64}}, "clean_face's_work_function_eV": {"r²SCAN": 3.28, "RPBE": 3.18, "PBEsol": 3.49}, "work_function_with_the_species_in_r²SCAN_eV": 3.93}, "lines": [{"line": "In 3d5/2", "atom": "In1", "which_is": "In in Cl2In, bonded to 2 Cl, and to Ta of the surface", "atoms_like_it_with_itself": 1, "bond_lengths_ang": {"Cl": [2.8, 2.8], "surface Ta": [3.13]}, "height_over_the_clean_face's_outermost_heavy_atom_ang": 2.3, "binding_energy_eV": {"r²SCAN": 444.3, "RPBE": 444.29, "PBEsol": 444.29}, "shifts": [{"from": "free InCl3's In bonded to 3 Cl", "eV": {"r²SCAN": -5.72, "RPBE": -5.58, "PBEsol": -5.38}, "initial-state_part_in_r²SCAN_eV": -2.38, "final-state_part_in_r²SCAN_eV": -3.34}], "in_r²SCAN": {"bader_charge_without_and_with_the_hole_e": [0.65, 0.69], "species'_gain_of_bader_electrons_with_the_hole": 0.93, "correction_for_the_hole's_images_already_included_eV": 0.0}}, {"line": "Cl 2p3/2", "atom": "Cl2", "which_is": "Cl in Cl2In, bonded to In, and to Ta of the surface", "atoms_like_it_with_itself": 2, "bond_lengths_ang": {"In": [2.8], "surface Ta": [2.46]}, "height_over_the_clean_face's_outermost_heavy_atom_ang": 1.9, "binding_energy_eV": {"r²SCAN": 198.73, "RPBE": 198.75, "PBEsol": 198.73}, "shifts": [{"from": "free InCl3's Cl bonded to In", "eV": {"r²SCAN": -3.92, "RPBE": -3.91, "PBEsol": -3.74}, "initial-state_part_in_r²SCAN_eV": -1.52, "final-state_part_in_r²SCAN_eV": -2.4}], "in_r²SCAN": {"bader_charge_without_and_with_the_hole_e": [-0.67, -0.03], "species'_gain_of_bader_electrons_with_the_hole": 0.54, "correction_for_the_hole's_images_already_included_eV": -0.01}}, {"line": "Cl 2p3/2", "atom": "Cl3", "which_is": "Cl, bonded to Ta of the surface", "atoms_like_it_with_itself": 1, "bond_lengths_ang": {"surface Ta": [2.39]}, "height_over_the_clean_face's_outermost_heavy_atom_ang": 1.9, "binding_energy_eV": {"r²SCAN": 198.39, "RPBE": 198.41, "PBEsol": 198.39}, "shifts": [{"from": "free InCl3's Cl bonded to In", "eV": {"r²SCAN": -4.25, "RPBE": -4.25, "PBEsol": -4.08}, "initial-state_part_in_r²SCAN_eV": -1.97, "final-state_part_in_r²SCAN_eV": -2.28}], "in_r²SCAN": {"bader_charge_without_and_with_the_hole_e": [-0.65, 0.0], "species'_gain_of_bader_electrons_with_the_hole": 0.51, "correction_for_the_hole's_images_already_included_eV": -0.01}}, {"line": "Ta 4f7/2", "atom": "Ta4", "which_is": "surface Ta bonded to 5 N, and to In of the species", "atoms_like_it_with_itself": 1, "bond_lengths_ang": {"N": [2.16, 2.18, 2.18, 2.18, 2.3], "species In": [3.13]}, "height_over_the_clean_face's_outermost_heavy_atom_ang": -0.7, "binding_energy_eV": {"r²SCAN": 23.85, "RPBE": 23.68, "PBEsol": 23.65}, "shifts": [{"from": "the substrate's own line", "eV": {"r²SCAN": -0.17, "RPBE": -0.24, "PBEsol": -0.24}, "initial-state_part_in_r²SCAN_eV": -0.25, "final-state_part_in_r²SCAN_eV": 0.08}], "in_r²SCAN": {"bader_charge_without_and_with_the_hole_e": [1.78, 1.26], "correction_for_the_hole's_images_already_included_eV": 0.0}}, {"line": "Ta 4f7/2", "atom": "Ta5", "which_is": "surface Ta bonded to 5 N, and to Cl of the species", "atoms_like_it_with_itself": 3, "bond_lengths_ang": {"N": [2.17, 2.2, 2.26, 2.26, 2.3], "species Cl": [2.46]}, "height_over_the_clean_face's_outermost_heavy_atom_ang": -0.6, "binding_energy_eV": {"r²SCAN": 24.09, "RPBE": 23.93, "PBEsol": 23.89}, "shifts": [{"from": "the substrate's own line", "eV": {"r²SCAN": 0.07, "RPBE": 0.01, "PBEsol": 0.0}, "initial-state_part_in_r²SCAN_eV": -0.03, "final-state_part_in_r²SCAN_eV": 0.1}], "in_r²SCAN": {"bader_charge_without_and_with_the_hole_e": [1.97, 1.46], "range_of_the_like_atoms'_initial-state_shifts_from_this_one_eV": [-0.11, 0.01], "correction_for_the_hole's_images_already_included_eV": 0.0}}], "agreement_of_the_functionals": {"shifts_whose_sign_they_agree_on": 4, "shifts_whose_sign_they_disagree_on": 0, "other_shifts_within_0.1_eV_of_zero_in_one_or_more": 1, "their_mean_span": "0.17 eV, or 6% of the shifts' mean size"}, "clean_face's_top_atoms'_binding_energies_in_r²SCAN_eV": ["Ta bonded to 5 N, 0.7 Å deep: 23.85"], "structure": {"about": "In Å, with z along the outward normal. The atoms with lines are numbered, and the rest of the species and the slab's nearest atoms follow.", "cell_ang": [[12.409, 0.0, 0.0], [0.0, 12.409, 0.0], [0.0, 0.0, 18.0]], "atoms": ["In1 0.00 0.00 0.00", "Cl2 2.62 -0.91 -0.39", "Cl3 2.50 2.46 -0.39", "Ta4 -0.74 -0.83 -2.92", "Ta5 -0.70 2.38 -2.84", "Cl -1.00 2.58 -0.41", "N 0.80 -2.33 -2.67", "N 0.70 0.75 -2.49", "N -0.75 -0.54 -5.09", "N -2.30 -2.34 -2.76", "N 0.83 3.95 -2.71", "N -0.76 2.14 -5.09", "N -2.31 3.96 -2.86", "N -2.36 0.80 -2.84", "Ta 2.29 2.27 -2.76", "Ta 2.35 -0.67 -2.82", "Ta 0.60 -2.30 -4.96", "Ta -2.11 -2.28 -5.02", "Ta 0.65 3.85 -4.96", "Ta 0.89 0.83 -4.74", "Ta -2.08 3.86 -5.02", "N 3.89 -2.34 -2.84", "Ta -0.65 -3.96 -2.95", "Ta -2.50 0.80 -5.01", "Ta -0.64 5.57 -2.95", "N 3.92 3.93 -2.86", "Ta -3.98 -0.82 -2.94", "Ta -3.99 2.44 -2.95", "N 3.99 0.83 -2.84"]}, "run_times": ["the ground state of a slab in VASP, in PBEsol and then RPBE and then r²SCAN (100 atoms): 2,534 s on 16 vCPUs (AMD EPYC).", "a core hole of a slab in VASP, in PBEsol and then RPBE and then r²SCAN, 5 runs (100 atoms): 1,825 to 2,622 s each on 16 vCPUs (AMD EPYC, Intel Xeon)."]}